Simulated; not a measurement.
{"formula": "C21H16N2", "space_group": "P-1", "property": "band gap", "method": {"name": "HSE06, without phonons or spin–orbit coupling, but for the values that name the coupling", "program": "dft", "known_error": "In our tests on crystals of molecules or rare-gas atoms, HSE06's gap was 2 to 4.6 eV narrower than our G₀W₀'s and 3.8 narrower than one measured band gap, though 0.3 above one edge of absorption."}, "notes": ["HSE06's band edges were sought on its k-mesh, at points where the ground state's bands lie at or near their edges, and where its own levels pointed to a narrower gap. So a place that symmetry doesn't fix is usually taken from those bands, and is only rough.", "Coordinates of k are in the reciprocal axes of the conventional cell."], "values": {"band_gap_eV": 4.15, "gap_type": "indirect", "valence_top_at": "zone-boundary point k = (0.5, −0.5, 0)", "conduction_bottom_at": "Γ", "least_direct_gap_eV": 4.23, "least_direct_gap_at": "near k = (0, 0.39, 0.08)", "band_gap_with_spin_orbit_eV": 4.15}, "structure": {"cell": {"a": 7.88, "b": 9.58, "c": 10.107, "alpha": 95.75, "beta": 105.06, "gamma": 91.81}, "sites": [["C", "2i", 0.0007, 0.1784, 0.1284], ["C", "2i", 0.0466, 0.6804, 0.1983], ["C", "2i", 0.0672, 0.729, 0.0779], ["C", "2i", 0.0664, 0.2028, 0.2819], ["C", "2i", 0.0877, 0.3368, 0.3541], ["C", "2i", 0.1095, 0.0866, 0.3539], ["C", "2i", 0.1544, 0.3542, 0.4966], ["C", "2i", 0.1756, 0.104, 0.4964], ["C", "2i", 0.1827, 0.7107, 0.3183], ["C", "2i", 0.1992, 0.2379, 0.568], ["C", "2i", 0.2078, 0.8421, 0.9333], ["C", "2i", 0.221, 0.8065, 0.0791], ["C", "2i", 0.2595, 0.9893, 0.9323], ["C", "2i", 0.3113, 0.746, 0.8575], ["C", "2i", 0.3322, 0.6076, 0.8871], ["C", "2i", 0.3372, 0.7857, 0.3187], ["C", "2i", 0.3576, 0.8337, 0.1976], ["C", "2i", 0.3861, 0.7943, 0.7585], ["C", "2i", 0.4284, 0.5198, 0.8201], ["C", "2i", 0.4843, 0.7071, 0.6929], ["C", "2i", 0.506, 0.5695, 0.7236], ["H", "2i", 0.0518, 0.0796, 0.0939], ["H", "2i", 0.0736, 0.3777, 0.8014], ["H", "2i", 0.0559, 0.4268, 0.2973], ["H", "2i", 0.0932, 0.9822, 0.2981], ["H", "2i", 0.1768, 0.2999, 0.0588], ["H", "2i", 0.1731, 0.4588, 0.5524], ["H", "2i", 0.167, 0.6766, 0.4139], ["H", "2i", 0.2083, 0.0125, 0.5509], ["H", "2i", 0.2522, 0.251, 0.679], ["H", "2i", 0.2758, 0.5691, 0.9645], ["H", "2i", 0.3709, 0.9017, 0.7346], ["H", "2i", 0.4414, 0.8083, 0.413], ["H", "2i", 0.445, 0.4127, 0.8449], ["H", "2i", 0.4168, 0.4987, 0.3267], ["H", "2i", 0.4773, 0.8911, 0.1957], ["H", "2i", 0.4531, 0.2527, 0.3803], ["N", "2i", 0.0466, 0.291, 0.0539], ["N", "2i", 0.2954, 0.107, 0.931]], "relaxed_in": "r²SCAN+rVV10", "starting_structure": "a measured one from the Crystallography Open Database"}, "ground_state": {"method": "r²SCAN+rVV10", "program": "dft", "energy_above_hull_meV_per_atom": 196, "band_gap_eV": 3.33, "magnetic_order": "none"}, "notes_on_the_results": {"notes": ["Spin–orbit coupling doesn't change the gap in r²SCAN on this structure, and so is taken not to change HSE06's.", "The remaining notes are on the crystal's structure and ground state.", "Its volume ends 5% smaller than in the measured structure from which it began. The calculation leaves out thermal and zero-point expansion."]}, "run_times": {"this_property": ["HSE06 single point with band energies (78 atoms, 8 k-points, bands at 6 k-points): 67 s on 32 vCPUs (Intel Xeon).", "r²SCAN single point, 2 runs (78 atoms): 16 s (18 k-points) and 74 s (60 k-points) on 16 vCPUs (Intel Xeon).", "r²SCAN single point with band energies, 3 runs (78 atoms, 18 k-points): from 20 s (bands at 80 k-points) to 30 s (bands at 51 k-points) on 16 vCPUs, summing to 77 s.", "r²SCAN+SOC single point with band energies (78 atoms, 18 k-points, with a search for the band edges over many further k-points): 35 s on 16 vCPUs (Intel Xeon).", "Together these used 90 vCPU-minutes.", "Of these, the runs added for a study of the band edges with spin–orbit coupling (methods run: r²SCAN, r²SCAN+SOC) used 54 vCPU-minutes.", "A calculation may also rest on runs that weren't added for it."]}}